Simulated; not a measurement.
{"formula": "Rb2LiYCl6", "space_group": "Fm-3m", "property": "spin–orbit splittings at the band edges", "method": {"name": "r²SCAN with spin–orbit coupling", "program": "dft", "known_error": "In our tests on 11 semiconductors with no atom heavier than tellurium, r²SCAN's split-off energies were typically 5% under the measured ones (in Carrier and Wei, arXiv:cond-mat/0403409), while its gaps are usually too narrow, and its spin splittings have had only one test against measurement (Sakano et al., arXiv:1205.3005)."}, "notes": ["The bands, and so the gap, were made self-consistent with spin–orbit coupling, with no atom moved.", "The crystal has an inversion, which with time reversal keeps every level twofold, so no band's spins are split.", "The remaining notes are on the crystal's structure and ground state.", "The gap of a halide in r²SCAN+rVV10 is typically 25 to 35% too narrow, by our tests."], "values": {"r²SCAN_gap_without_the_coupling_eV": 5.47, "r²SCAN_gap_with_the_coupling_eV": 5.43, "valence_top_at": "Γ", "conduction_bottom_at": "Γ", "valence_split_off_energy_eV": 0.065, "valence_spin_splitting_meV": 0, "valence_spin_splitting_coefficient_α_eV_Å": 0, "conduction_split_off_energy_eV": 0.052, "conduction_spin_splitting_meV": 0, "conduction_spin_splitting_coefficient_α_eV_Å": 0}, "structure": {"cell": {"a": 10.249}, "sites": [["Rb", "8c", 0.25, 0.25, 0.25], ["Li", "4a", 0, 0, 0], ["Y", "4b", 0.5, 0.5, 0.5], ["Cl", "24e", 0.2455, 0, 0]], "relaxed_in": "r²SCAN+rVV10", "starting_structure": "a calculated one from the Materials Project"}, "ground_state": {"method": "r²SCAN+rVV10", "program": "dft", "energy_above_hull_meV_per_atom": 2, "magnetic_order": "none"}, "notes_on_the_results": {"notes": ["Without the coupling, the valence edge at Γ is a threefold level. With it, the edge there is fourfold, counting spins, and a twofold level lies 65 meV lower, which is the split-off energy.", "Without the coupling, the conduction edge at Γ is a threefold level. With it, the edge there is fourfold, counting spins, and a twofold level lies 52 meV higher, which is the split-off energy."]}, "run_times": {"this_property": ["r²SCAN single point, 2 runs (10 atoms): 9 s (4×4×4 k-mesh) and 10 s (5×5×5 k-mesh) on 4 vCPUs (Intel Xeon).", "r²SCAN single point with band energies, 2 runs (10 atoms, 4×4×4 k-mesh): 5 s (bands at 2 k-points) and 13 s (bands at 20 k-points) on 4 vCPUs (Intel Xeon).", "r²SCAN+SOC single point with band energies (10 atoms, 4×4×4 k-mesh, with a search for the band edges over many further k-points): 4 s on 16 vCPUs (AMD EPYC).", "Together these used 3.5 vCPU-minutes."]}}